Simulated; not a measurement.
{"formula": "SrPd8Ga4", "space_group": "I4/mmm", "property": "optical response and colour of a metal", "method": {"name": "r²SCAN", "program": "dft", "known_error": "In our tests on 21 metals, its reflectance near 633 nm missed the measured one by 4 percentage points in the median, but by 19 to 28 in copper, TiN and AuAl₂, and in an earlier test by 38 in VN."}, "notes": ["The spectrum is that of independent particles, without local fields or spin–orbit coupling. The free electrons' damping isn't calculated, but taken as 0.1 eV. The transitions between bands are smeared by 0.1 eV, and their lifetimes, which would smooth peaks and dips, are left out.", "A reflectance is a flat surface's at normal incidence, and the colour is that of its mirror reflection in daylight. They and ε are means over polarisations. The film is free-standing and has that mean ε, and the sunlight is AM1.5G. The sphere is far smaller than the wavelength, and a value for a range is a mean over photon energy.", "The lowest plasmon is taken as the first energy at which ε₁ rises through zero with an ε₂ under 2, or under 5 if that zero is sharp."], "structure": {"cell": {"a": 8.851, "c": 5.338}, "sites": [["Sr", "2a", 0, 0, 0], ["Pd", "8i", 0.3423, 0, 0], ["Pd", "8j", 0.2745, 0.5, 0], ["Ga", "8f", 0.25, 0.25, 0.25]], "relaxed_in": "r²SCAN", "starting_structure": "a calculated one from the Alexandria database"}, "values": {"unscreened_plasma_energy_of_free_electrons_eV": 4.27, "least_unscreened_plasma_energy_over_polarisations_eV": 4.14, "polarisation_of_plasmon_and_onset": "none, as they are those of the mean ε", "lowest_plasmon_eV": null, "interband_onset_eV": null, "reflectance_percent": {"450 nm": 54, "550 nm": 55, "633 nm": 57, "650 nm": 58}, "permittivity_at_633_nm": {"ε1": -5.4, "ε2": 16}, "interband_ε2": {"0.5 eV": 102, "0.75 eV": 52, "1 eV": 34, "1.25 eV": 26, "1.5 eV": 20, "2 eV": 15, "3 eV": 11, "5 eV": 5.3}, "plasmonic_quality_−ε1/ε2_at_633_nm": 0.35, "colour_CIELAB": {"L*": 79, "a*": 0, "b*": 2, "C*": 2}, "sunlight_absorbed_by_an_opaque_piece_percent": 36, "daylight_through_a_10_nm_film_percent": 28, "width_of_hyperbolic_range_eV": 0.0, "absorption_of_a_small_sphere_in_water_um2_per_um3": {"400 to 700 nm": 19, "700 to 1350 nm": 5.6}, "mean_interband_ε2_from_800_to_2500_nm": 41}, "ground_state": {"method": "r²SCAN", "program": "dft", "energy_above_hull_meV_per_atom": 76, "magnetic_order": "none"}, "notes_on_the_results": {"notes": ["The free electrons' plasma energy is 4.27 eV (4.3 across c and 4.1 along c). The mean ε₁ first rises through zero at 6.12 eV, but with an ε₂ of 3.7 that is too damped to count as a plasmon. With such a loss a zero counts only if its width is under a fifth of its energy, and this one's width is 3.69 eV. The mean ε has no plasmon up to 24 eV.", "The mean ε₂ of the transitions between bands is already over 1 at 0.3 eV, the lowest energy that is looked at, so no onset is given.", "At 633 nm, by axis, ε is −7.1 + 17i across c and −1.9 + 12i along c. Depending on the polarisation, it reflects 61% across c and 49% along c, a contrast of 12 points.", "The absorption of a small sphere of it in water has no strong, clear peak between 0.5 and 5 eV, but rises to 89 μm² per μm³ by 5 eV. The sphere's plasmon needs ε₁ near −3.5 and a small ε₂.", "From 6.62 eV to 7.68 eV, ε₁ is negative for one polarisation and positive for another, and that is the widest of several such stretches. But to count as hyperbolic it has to be larger in size than ε₂ in both, and no such range is 0.05 eV wide. Within that stretch it comes nearest at 6.80 eV, where ε is 0.64 + 3.2i across c and −0.46 + 4.7i along c."]}, "run_times": {"this_property": ["r²SCAN single point with independent-particle optics (13 atoms, 320 k-points, 80-point k-mesh for the optics, 212 bands, k·p interpolation between the k-points): 3.0 min on 4 vCPUs (Intel Xeon)."]}}